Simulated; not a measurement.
{"material": "amorphous In₄₆Zn₃₅Sn₁₉ oxide", "nominal_atomic_percent": {"In": 19.01, "O": 58.68, "Sn": 7.85, "Zn": 14.46}, "how_its_cells_were_made": "The learned potential PET-MAD-S 1.6 cooled 6 melts of about 102 atoms (starting temperature 3100 to 3900 K) at 68 to 85 K/ps, with its pressure corrected to DFT's, to 45% of their starting temperature, and then to 300 K in a few ps. VASP, in r²SCAN+rVV10 without spin, then relaxed each glass's atoms and volume at 0 K. Springs kept the hot anions from pairing. So fast a quench leaves more disorder than a real glass has, and the composition may really crystallise or unmix.", "cell": "Number 6 of 6. One cell's values scatter about the glass's.", "atoms_in_the_cell": {"In": 20, "O": 61, "Sn": 8, "Zn": 15}, "structure": {"method": "A learned potential's quench, last relaxed in r²SCAN+rVV10 by our DFT code.", "cubic_cell_side_angstrom": 11.053, "positions_angstrom": {"In": [[5.7, 5.28, 1.76], [0.25, 0.47, 4.3], [1.66, 7.89, 0.56], [9.45, 10.36, 7.5], [3.15, 6.83, 3.67], [2.68, 2.59, 5.6], [6.51, 9.18, 7.12], [6.68, 1.31, 8.08], [6.47, 6.24, 9.55], [8.88, 6.71, 6.72], [4.22, 10.47, 5.64], [8.58, 4.1, 0.29], [4.14, 10.68, 9.96], [0.84, 4.32, 3.63], [1.12, 8.51, 6.07], [2.47, 2.81, 9.12], [1.78, 1.6, 0.91], [5.33, 2.75, 10.98], [6.05, 3.25, 5.65], [10.41, 7.15, 3.74]], "O": [[6.82, 4.96, 4.55], [9.3, 8.34, 2.34], [1.61, 2.36, 7.36], [2.02, 4.79, 5.56], [2.43, 0.81, 9.91], [3.98, 1.32, 1.06], [5.56, 9.72, 0.01], [8.94, 2.85, 1.94], [8.43, 7.46, 4.71], [6.15, 7.33, 2.69], [4.53, 9.76, 7.83], [5.93, 3.11, 1.91], [0.19, 0.33, 0.38], [6.62, 4.39, 10.59], [0.9, 9.1, 2.05], [3.63, 3.85, 10.58], [5.83, 0.9, 6.17], [8.37, 5.82, 8.67], [4.52, 6.34, 5.18], [10.79, 8.61, 10.73], [0.11, 6.19, 8.86], [10.37, 0.73, 6.17], [10.67, 0.27, 8.8], [4.41, 2.57, 4.35], [2.64, 9.05, 10.14], [2.69, 8.73, 4.64], [3.84, 5.23, 2.58], [5.24, 1.39, 9.48], [5.67, 8.97, 5.22], [8.1, 10.16, 5.87], [1.54, 3.36, 1.98], [8.21, 2.56, 4.85], [0.75, 3.0, 10.37], [10.88, 9.25, 4.67], [7.23, 3.13, 7.41], [4.35, 3.67, 6.79], [2.37, 4.83, 8.32], [2.37, 0.41, 5.58], [7.8, 5.34, 1.92], [9.65, 11.0, 3.04], [1.71, 0.55, 2.8], [9.9, 5.72, 0.12], [8.82, 2.69, 9.82], [0.59, 2.56, 4.68], [4.29, 10.73, 3.48], [3.36, 8.26, 1.97], [10.11, 4.28, 6.94], [4.67, 6.41, 8.47], [6.78, 0.71, 3.1], [9.94, 5.04, 3.85], [8.54, 10.74, 0.55], [7.81, 7.73, 10.64], [5.09, 6.56, 0.13], [1.42, 9.67, 7.71], [6.81, 7.1, 6.82], [2.37, 7.09, 7.05], [1.98, 5.98, 0.03], [7.48, 10.47, 8.56], [9.34, 8.33, 8.04], [1.19, 6.37, 3.13], [10.88, 6.77, 5.97]], "Sn": [[0.77, 5.37, 7.15], [10.21, 9.91, 1.32], [9.64, 7.2, 9.76], [3.75, 5.56, 6.87], [6.37, 7.1, 4.74], [4.97, 1.46, 2.8], [2.58, 9.85, 2.96], [8.3, 4.04, 3.45]], "Zn": [[2.73, 4.58, 1.2], [7.37, 9.77, 10.48], [10.04, 2.65, 5.91], [10.35, 1.61, 10.14], [8.75, 3.89, 8.31], [1.1, 0.53, 7.28], [5.11, 8.26, 1.13], [7.4, 0.66, 4.92], [3.56, 5.79, 9.95], [7.91, 7.3, 1.58], [3.04, 8.49, 8.28], [0.98, 10.25, 9.73], [8.92, 9.46, 4.23], [8.3, 1.02, 1.98], [0.46, 4.9, 10.4]]}}, "density": {"method": "The volume that VASP's r²SCAN+rVV10 gave after the learned potential's quench.", "known_error": "It was 4% from the measured density (root mean square) in 45 oxide glasses and dense films.", "g_per_cm3": 6.4}, "thermal_conductivity": {"method": "Calculated by the harmonic theory of Allen and Feldman, in r²SCAN+rVV10 without spin, by our plane-wave PAW DFT code. That relaxed the cell's atoms again at its volume, to 0.003 eV/Å, and found its force constants by perturbation theory, at 500 eV and Γ. They were interpolated to 4×4×4 wavevectors, with the long-ranged forces of the Born charges. A mode's diffusivity sums its couplings to the others by the heat flux, and we gave that sum's delta function a Gaussian's standard deviation of 0.93 meV, which is four spacings of the lower half of the modes. The modes have Bose–Einstein statistics, and the structure is frozen at every temperature. Anharmonicity, the long free paths of sound waves, any electrons' heat and a film's interfaces are left out.", "known_error": "It usually reads low, and it failed its check on films. For about 55 bulk oxide glasses at room temperature, it gave a median 0.8 of the measured value, and 0.65 to 1.1 for eight in ten. About a quarter of those were measured as diffusivities, which we multiplied by our own heat capacities. For 19 oxide and nitride films the median was 0.8 too, but that range was 0.5 to 1.6, and it predicted the changes between one laboratory's films no better than assuming none. In–Zn and In–Ga–Zn oxides read 0.45 to 0.75, and no oxide of Hf or Zr could be checked. Other temperatures are nearly unchecked, and the cold values can be much lower still, as Si₃N₄'s was at 100 K.", "at_300_k_w_per_m_k": 0.762, "along_x_y_and_z_at_300_k_w_per_m_k": [0.797, 0.771, 0.718], "by_temperature_w_per_m_k": {"100 K": 0.435, "150 K": 0.567, "200 K": 0.657, "250 K": 0.719, "300 K": 0.762, "400 K": 0.813, "500 K": 0.841, "600 K": 0.858}}, "dielectric_response": {"method": "Perturbation theory in r²SCAN+rVV10 by our DFT code, on a shifted 2×2×2 mesh, with the ions' part from the harmonic modes at Γ. One soft mode can dominate that part in a cell.", "known_error": "These weren't themselves checked against measurements. In 356 oxide cells both constants were a median 2% above those of a method in VASP, whose static constant erred by about 25% against measured oxides. That one was 1.6 to 1.8 times too high for five of nine films with much La or Zr, and only 0.4 to 0.6 of the four highest measured constants, those of Nb₂O₅, SrTa₂O₆, LaLuO₃ and a bismuth borate.", "electronic_dielectric_constant": 4.44, "static_dielectric_constant": 15.1, "mean_born_charges_e": {"In": 3.21, "O": -2.11, "Sn": 3.99, "Zn": 2.16}}, "run_times": ["r²SCAN+rVV10 relaxation, perturbation theory with a field and Allen–Feldman sums in our DFT code (104 atoms): 741 s on 16 vCPUs (AMD EPYC)."]}